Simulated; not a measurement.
{"formula": "MgVCo2", "space_group": "P4/mmm", "property": "optical response and colour of a metal", "method": {"name": "r²SCAN", "program": "dft", "known_error": "In our tests on 21 metals, its reflectance near 633 nm missed the measured one by 4 percentage points in the median, but by 19 to 28 in copper, TiN and AuAl₂, and in an earlier test by 38 in VN."}, "notes": ["The spectrum is that of independent particles, without local fields or spin–orbit coupling. The free electrons' damping isn't calculated, but taken as 0.1 eV. The transitions between bands are smeared by 0.1 eV, and their lifetimes, which would smooth peaks and dips, are left out.", "A reflectance is a flat surface's at normal incidence, and the colour is that of its mirror reflection in daylight. They and ε are means over polarisations. The film is free-standing and has that mean ε, and the sunlight is AM1.5G. The sphere is far smaller than the wavelength, and a value for a range is a mean over photon energy. The dip is the lowest clear local minimum from 390 to 750 nm, and its place is only rough.", "These are the figures of the magnetic order that is given, and can change much with that order. The plasma energy and colour can be far off if the moments are false.", "The lowest plasmon is taken as the first energy at which ε₁ rises through zero with an ε₂ under 2, or under 5 if that zero is sharp. The strongest peak of energy loss can lie far higher. Over 8 eV ε₁ often grazes zero, so the plasmon can be many eV wide, and another zero could have counted. Its energy hasn't been tested against measurement.", "The remaining notes are on the crystal's structure and ground state.", "r²SCAN puts the magnetic metals Cr, Fe and Co too low in energy beside many of their compounds, so one that has been made can seem unstable, most of all where that element is among its competing phases.", "r²SCAN can give a metal moments that are too large, or that the real one lacks, and can choose the wrong order."], "structure": {"cell": {"a": 2.897, "c": 6.204}, "sites": [["Mg", "1a", 0, 0, 0], ["V", "1b", 0, 0, 0.5], ["Co", "2h", 0.5, 0.5, 0.2896]], "relaxed_in": "r²SCAN", "starting_structure": "a calculated one from the Alexandria database"}, "values": {"unscreened_plasma_energy_of_free_electrons_eV": 3.2, "least_unscreened_plasma_energy_over_polarisations_eV": 1.53, "polarisation_of_plasmon_and_onset": "across c", "lowest_plasmon_eV": 14.96, "interband_onset_eV": null, "reflectance_percent": {"450 nm": 61, "550 nm": 57, "633 nm": 59, "650 nm": 59}, "permittivity_at_633_nm": {"ε1": 6.6, "ε2": 34}, "dip_in_reflectance": {"wavelength_nm": 510, "reflectance_percent": 53}, "interband_ε2": {"0.5 eV": 21, "0.75 eV": 26, "1 eV": 25, "1.25 eV": 23, "1.5 eV": 29, "2 eV": 33, "3 eV": 24, "5 eV": 8.1}, "colour_CIELAB": {"L*": 80, "a*": 4, "b*": -2, "C*": 5}, "sunlight_absorbed_by_an_opaque_piece_percent": 43, "daylight_through_a_10_nm_film_percent": 15, "width_of_hyperbolic_range_eV": 0.0, "absorption_of_a_small_sphere_in_water_um2_per_um3": {"400 to 700 nm": 9.0, "700 to 1350 nm": 3.2}, "mean_interband_ε2_from_800_to_2500_nm": 25}, "ground_state": {"method": "r²SCAN", "program": "dft", "energy_above_hull_meV_per_atom": 34, "magnetic_order": "antiferromagnetic"}, "notes_on_the_results": {"notes": ["The free electrons' plasma energy is 3.20 eV (3.8 across c and 1.5 along c). The plasmon is given for light polarised across c, where the crystal conducts best. That polarisation's ε₁ first rises through zero at 0.65 eV, but with an ε₂ of 25 that is too damped to count as a plasmon. The lowest zero that is sharp, or has little loss, is the plasmon at 14.96 eV.", "Up to 8 eV, the mean ε₂ of the transitions between bands has local peaks of 36 at 1.8 eV and 31 at 2.7 eV. For light polarised across c, the ε₂ of the transitions between bands is already over 1 at 0.3 eV, the lowest energy that is looked at, so no onset is given. A clear window, in which it stays under 1 just above the plasmon, is looked for only where the plasmon lies under 5 eV.", "At 633 nm, depending on the polarisation, it reflects 58% across c and 61% along c, a contrast of 3 points.", "The absorption of a small sphere of it in water has no strong, clear peak between 0.5 and 5 eV, but rises to 66 μm² per μm³ by 5 eV. The sphere's plasmon needs ε₁ near −3.5 and a small ε₂.", "From 0.3 eV, the lowest energy that is looked at, to 0.64 eV, ε₁ is negative for one polarisation and positive for another, and that is the widest of several such stretches. But to count as hyperbolic it has to be larger in size than ε₂ in both, and no such range is 0.05 eV wide. Within that stretch it comes nearest at 0.51 eV, where ε is −23 + 28i across c and 26 + 31i along c."]}, "run_times": {"this_property": ["r²SCAN single point with independent-particle optics (8 atoms, 2,048 k-points, 1,024-point k-mesh for the optics, 122 bands, k·p interpolation between the k-points, spin-polarised): 1.9 min on 16 vCPUs (Intel Xeon)."]}}